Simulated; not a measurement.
{"formula": "BaAgIn2Sn", "space_group": "I4mm", "property": "orbital make-up of the electronic states", "method": {"name": "r²SCAN, with Löwdin's projections of the states", "program": "our DFT code", "known_error": "In our tests on 61 crystals, our DFT code and VASP agreed within 0.05 eV on a centre and 1 point on a share nine times in ten, but another choice of orbitals often changes a share by 10 to 60% of itself, and typically moves a centre by 0.1 eV, or by 0.3 for an early metal's d and 0.7 for a metal's p."}, "notes": ["Our DFT code projects the states on free atoms' orbitals, made orthogonal by Löwdin's method, and our own script averages over energy, so counts and shares are approximate.", "A shell's centre is the mean energy of the middle 80% of its filled states, over all its element's atoms, and its marks are the means around their 10% and 90% points. Its count includes its share of the bonds, so a formally empty shell has one too.", "Energies are from the Fermi level, and states are counted down to −12 eV, or −17 for Ba 5p, In 5s, In 5p, Sn 5s and Sn 5p. A shell may have gaps between its marks, so its centre is a mean and needn't be a level. Weight in a distant band can pull a mark far out, and the centre too.", "Densities of states are of both spins, and are converged to about 5%, except beside narrow peaks and in dips. Those at the Fermi level are averaged over about 0.1 eV, so beside a steep edge they take in its tail.", "The rest of the states lies in shells that aren't named, such as most elements' outer s, or in no orbital, as between the atoms. Most metals' empty p shells aren't projected on, so their neighbours' counts and shares take in part of that weight.", "The empty d shell of Ba is projected on for the shares, and not for the counts.", "The d shell of Ba is wide enough to take in part of the neighbours' states, so its weight at the Fermi level can be too high.", "These states are calculated without spin–orbit coupling, which would split Ba 5p, In 5p and Sn 5p."], "structure": {"cell": {"a": 4.792, "c": 12.408}, "sites": [["Ba", "2a", 0, 0, 0], ["Ag", "2a", 0, 0, 0.3849], ["In", "4b", 0, 0.5, 0.2609], ["Sn", "2a", 0, 0, 0.6095]], "relaxed_in": "r²SCAN", "starting_structure": "a calculated one from the Open Quantum Materials Database"}, "values": {"filled_shells": {"Ba 5p": {"electrons_per_atom": 6.0, "centre_eV": -14.06, "lower_mark_eV": -14.1, "upper_mark_eV": -13.8}, "Ag 4d": {"electrons_per_atom": 9.8, "centre_eV": -5.16, "lower_mark_eV": -5.8, "upper_mark_eV": -4.4}, "In 5s": {"electrons_per_atom": 1.3, "centre_eV": -5.19, "lower_mark_eV": -8.6, "upper_mark_eV": -1.1}, "In 5p": {"electrons_per_atom": 2.2, "centre_eV": -2.97, "lower_mark_eV": -7.7, "upper_mark_eV": -0.6}, "Sn 5s": {"electrons_per_atom": 1.5, "centre_eV": -7.33, "lower_mark_eV": -9.0, "upper_mark_eV": -3.5}, "Sn 5p": {"electrons_per_atom": 3.2, "centre_eV": -2.44, "lower_mark_eV": -6.2, "upper_mark_eV": -0.6}}, "states_at_the_fermi_level_per_eV_per_atom": 0.23, "mean_states_per_eV_per_atom_in_ranges_from_the_fermi_level": {"−1.5 to 0 eV": 0.45, "−0.3 to 0 eV": 0.31, "0 to 0.3 eV": 0.25, "0 to 1.5 eV": 0.38}, "shares_at_the_fermi_level_percent": {"In 5p": 40, "Ba 5d": 22, "Sn 5p": 18, "In 5s": 10, "Ag 4d": 3, "Sn 5s": 1, "the rest": 7}, "states_at_the_fermi_level_per_eV_per_atom_of_its_element": {"Ba 5d": 0.25, "Ag 4d": 0.032, "In 5s": 0.059, "In 5p": 0.23, "Sn 5s": 0.008, "Sn 5p": 0.2}}, "ground_state": {"method": "r²SCAN", "program": "our DFT code", "energy_above_hull_meV_per_atom": 0, "magnetic_order": "none"}, "notes_on_the_results": {"notes": ["Within 1.5 eV of the Fermi level the density of states, per eV and atom and averaged over about 0.1 eV, is highest (0.75) at the lower end of that range. Within 1.5 eV of the Fermi level it is lowest (0.18) at +0.80 eV."]}, "run_times": {"this_property": ["Our DFT code, r²SCAN single point with density of states, 2 runs (5 atoms, 8×8×8 k-mesh, 15×15×15 k-mesh for the density of states): 69 to 70 s each on 4 vCPUs (AMD EPYC).", "Of these, the runs added for the analysis of the shells (methods run: r²SCAN) used 4.6 vCPU-minutes.", "Of these, the runs added for the analysis of the Fermi level (methods run: r²SCAN) used 4.7 vCPU-minutes.", "A calculation may also rest on runs that weren't added for it."]}}